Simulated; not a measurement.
{"formula": "Sr2V2O7", "space_group": "C2/m", "property": "point defect", "of": {"defect": "Eu on Sr's site"}, "method": {"name": "r²SCAN supercell at one k-point, searched from several starting structures in PBEsol, corrected for its size, and set against HSE06's band edges", "program": "VASP 6.6.1, with our DFT code for the band edges and the permittivity, and pydefect 0.10.1 for the correction", "known_error": "Levels of a 4f shell weren't checked against measurement, but in r²SCAN Eu's lay 1.1 and 2.9 eV nearer the valence band, in two crystals, than an empirical model of spectra puts them; formation energies were 0.5 eV off for Schottky and Frenkel pairs, nearly all in halides, and a like calculation of neutral oxygen vacancies was 0.8 eV off."}, "notes": ["Charges from +3 to −1 were calculated, in a supercell of 55 atoms whose images lie 9.7 Å apart. There, at one mean-value k-point, away from Γ, VASP relaxed 19 defect structures with PBEsol, and then, with r²SCAN, the best at each charge that the defect held. A relaxation stops, often at its first step in the second functional, once it is predicted to gain under 4 meV more in the first or 8 meV in the second, and that gain is counted. One that runs out of steps may have up to 50 meV left. The size correction (after Kumagai and Oba) uses a static permittivity of 7.9 to 9.2 by axis.", "Where Eu has a partly filled d or f shell, its levels are less sure, since r²SCAN misplaces such a shell. Spin–orbit coupling is left out, though it is strong in the f shell of Eu.", "The remaining notes are on the crystal's structure and ground state.", "In our tests on thirteen oxides of pentavalent V, the gap in r²SCAN was from 13% narrower than the measured one to 30% wider, and more often wider."], "caution": "Some of these results are doubtful; see the notes after them.", "structure": {"cell": {"a": 7.604, "b": 9.711, "c": 4.994, "beta": 101.29}, "sites": [["Sr", "4g", 0, 0.3012, 0], ["V", "4i", 0.2186, 0, 0.4168], ["O", "2c", 0, 0, 0.5], ["O", "4i", 0.3717, 0, 0.7096], ["O", "8j", 0.2408, 0.143, 0.2331]], "relaxed_in": "r²SCAN", "starting_structure": "a calculated one from the Alexandria database"}, "values": {"host_band_gap_eV": 4.89, "stable_charges": [1, 0], "transition_levels": [{"charges": "+1/0", "above_valence_band_eV": 2.86, "below_conduction_band_eV": 2.03}], "formation_energy_with_fermi_level_at_valence_band_top_eV": {"+2": -2.06, "+1": -2.48, "0": 0.38}, "formation_energy_with_fermi_level_in_mid_gap_eV": -0.03, "growth_for_these_energies": {"favours_the_defect": "most", "chemical_potentials_from_elements_at_0_K_eV": {"Eu": -6.67, "Sr": -6.07}, "in_equilibrium_with": ["solid Sr₃V₂O₈ from the Materials Project", "solid EuVO₄ from the Materials Project", "solid Sr₂V₃O₉ from the Materials Project"]}, "unpaired_electrons": {"+1": 6, "0": 7}, "capture_of_a_carrier": {"charge_before": 0, "captures": "hole", "zero_phonon_line_eV": 2.86, "relaxation_energy_eV": 0.55, "mean_phonon_energy_meV": 70, "huang_rhys_factor": 7.8, "classical_barrier_to_nonradiative_capture_eV": 2.46, "emission_peak_if_radiative_eV": 2.32, "emission_width_at_300_K_eV": 0.49}}, "ground_state": {"method": "r²SCAN", "program": "our DFT code", "energy_above_hull_meV_per_atom": 26, "magnetic_order": "none"}, "notes_on_the_results": {"notes": ["Aligned by the mean electrostatic potential, HSE06's valence-band top lies 0.70 eV below r²SCAN's, and its conduction-band bottom 0.53 eV above r²SCAN's, whose gap is 3.66 eV with the supercell's settings. Unless it is said below, a deep level stays put while those edges move, so its depth changes by that edge's shift.", "At a charge of +1, with six unpaired electrons and 96% of the atoms' spin on one Eu, it has 6 O at 2.31 to 2.37 Å, where Sr had 6 O at 2.50 to 2.54 Å. At a charge of 0, with seven unpaired electrons and 92% of the atoms' spin on one Eu, it has 6 O at 2.39 to 2.43 Å, where Sr had 6 O at 2.50 to 2.54 Å.", "At a charge of 0 the defect can capture a hole from the valence-band top, which frees 2.86 eV. The atoms then move, by 1.4 amu^½ Å in mass-weighted distance, and give 0.55 eV to phonons, so the emission peaks at 2.32 eV. Of that relaxation, 0.33 eV is the correction for the cell's size, mostly for the ions' polarisation beyond it. The motion and its forces are only those within the cell. By the forces that set off that motion, the phonons' mean energy is 70 meV, and so the Huang–Rhys factor is 7.8. That makes the band 0.46 eV wide at half its height in the cold, and 0.49 eV at 300 K. The two states' parabolas cross 2.5 eV up, which is the classical barrier to capture without light. Any error in HSE06's gap passes into these energies. Stiff modes rule the phonons' mean energy, so the Huang–Rhys factor is a lower bound. This isn't the light of a transition within Eu's own d or f shells, which wasn't calculated. The hole is taken from its band's edge, though by this method it first traps itself in this crystal, by 0.58 eV, which would lower the zero-phonon line by as much. In our tests in GaN, this method's emission peaks were 0.15 to 0.9 eV too low.", "With the Fermi level at the valence-band top, the formation energy is 0.68 eV at a charge of +3. By these runs that charge is never stable, and in a larger cell the defect may not keep it.", "O₂ is taken as no richer than at 1000 K and 1 bar, and all else is at 0 K. With the Fermi level less than 2.48 eV above the valence-band top its energy is below zero, so it would form until it had pushed the Fermi level back.", "At a charge of +2, where it isn't stable, the last carriers may be the band's own, which only so small a cell holds near the defect. Each charge's spin was set by Hund's rule. Only the nearest neighbours are listed, so longer bonds may be left out. In such a compound of V, HSE06's gap may be too wide as well as too narrow, and the levels' depths err with it. The edges' error also passes into the formation energies of charged states, and of those with a shallow or localised carrier.", "The remaining notes are on the crystal's structure and ground state.", "The crystal lies 26 meV per atom above another structure of this formula, in space group P4_1."]}, "run_times": {"this_property": ["Our DFT code, r²SCAN single point (11 atoms, 48 k-points): 9 s on 4 vCPUs (AMD EPYC).", "Our DFT code, HSE06 single point with band energies (11 atoms, 36 k-points, bands at 4 k-points): 41 s on 16 vCPUs (AMD EPYC).", "Our DFT code, r²SCAN single point with band energies (11 atoms, 135 k-points, bands at 4 k-points): 10 s on 4 vCPUs (AMD EPYC).", "Our DFT code, r²SCAN DFPT Γ-point phonons, permittivity and Born charges with their ground state (11 atoms, 48 k-points, further k-points of its own for the field's response): 23 s on 16 vCPUs (AMD EPYC).", "pydefect, finite-size charge corrections, 23 runs: 2 to 3 s each on 4 vCPUs, summing to 47 s.", "Its runs, timed or not, include those on the perfect crystal, and any on an element, but not those behind its hull of competing phases."]}}